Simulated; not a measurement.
{"formula": "YAgAs2", "space_group": "P4/nmm", "property": "electric field gradients and quadrupole couplings", "method": {"name": "r²SCAN", "program": "dft", "known_error": "In our tests on 74 crystals, 83 quadrupole couplings of various elements lay typically 10% from the measured ones, and within 25% four times in five, though small ones can be far off."}, "notes": ["The gradients are for atoms at rest. Vzz is the tensor's principal value of largest size. A coupling is the size of eQVzz/h, for the isotope's tabulated quadrupole moment Q (Stone, IAEA, INDC(NDS)-0833, 2021). A site's number counts its element's sites in the structure's order."], "caution": "Some of these results are doubtful; see the notes after them.", "structure": {"origin_choice": 2, "cell": {"a": 3.953, "c": 10.501}, "sites": [["Y", "2c", 0.25, 0.25, 0.2764], ["Ag", "2a", 0.75, 0.25, 0], ["As", "2b", 0.75, 0.25, 0.5], ["As", "2c", 0.25, 0.25, 0.815]], "relaxed_in": "r²SCAN", "starting_structure": "a calculated one from the Open Quantum Materials Database"}, "values": {"sites": {"Y": {"Vzz_1e21_V_per_m2": 3.35, "asymmetry": 0.0}, "Ag": {"Vzz_1e21_V_per_m2": 0.58, "asymmetry": 0.0}, "As1": {"Vzz_1e21_V_per_m2": -31.1, "asymmetry": 0.0, "Vzz_axis": "along c", "isotope": "75As", "quadrupole_coupling_size_MHz": 234, "highest_NQR_line_MHz": 117}, "As2": {"Vzz_1e21_V_per_m2": 11.6, "asymmetry": 0.0, "Vzz_axis": "along c", "isotope": "75As", "quadrupole_coupling_size_MHz": 87.4, "highest_NQR_line_MHz": 43.7}}}, "ground_state": {"method": "r²SCAN", "program": "dft", "energy_above_hull_meV_per_atom": 49, "magnetic_order": "none"}, "notes_on_the_results": {"notes": ["By Löwdin's projections, As1's p orbital along the axis of Vzz holds 1.45 electrons, and the two across it 1.01 each on average; As2's p orbital along the axis of Vzz holds 1.31 electrons, and the two across it 1.39 each on average. These counts move charge from anions to cations, so they compare only between sites with like neighbours, and to about 0.03 electron. In our tests such counts followed large changes of a gradient, but not always those of about 10%.", "At Y and Ag, a coarser mesh of k-points may change the gradient by up to a quarter, or by 0.04 × 10²¹ V/m² where it is small."]}, "run_times": {"this_property": ["r²SCAN single point with electric field gradients (8 atoms, 2,420 k-points): 11 s on 16 vCPUs (AMD EPYC).", "r²SCAN single point with electric field gradients (8 atoms, 1,152 k-points): 22 s on 4 vCPUs (Intel Xeon).", "r²SCAN single point (8 atoms, 588 k-points): 17 s on 4 vCPUs (Intel Xeon).", "Together these used 5.5 vCPU-minutes."]}}